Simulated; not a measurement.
{"formula": "SrTiO3", "space_group": "Pm-3m", "property": "the electronic and static permittivities, Born charges and optical vibrations at Γ", "method": {"name": "the dielectric response, starting from the crystal as relaxed in PBE0", "program": "our DFT code", "run_in": "PBE0", "as_run": ["Our DFT code calculated the response to a field and the vibrations at Γ by perturbation theory in PBE0, for the relaxed crystal."], "by_quantity": ["birefringence: PBE0, of the electrons alone, at long wavelengths; in size", "refractive index: PBE0, of the electrons alone, at long wavelengths"], "in_general": "Perturbation theory gives the electronic permittivity and, except in most magnets, the Born charges. Where it can't take the ground state's functional, another stands in. Harmonic vibrations give the ions' part. Against measurements, r²SCAN's electronic permittivity was typically 5% off (HSE06's 2%), at worst 31% high or 66% low, and the top frequency 3%. Across 120 crystals, r²SCAN's static permittivity was typically 4% off below 20, and 21% above. Our DFT code gives the electrons' response and force constants. A repeat uses VASP. Our own scripts take slopes where runs give only forces or Berry phases, impose symmetry and sum rules, find the modes, and apply Gonze and Lee's formulas."}, "notes": ["Our DFT code calculated the response to a field and the vibrations at Γ by perturbation theory in PBE0, for the relaxed crystal."], "caution": "Some of these results are doubtful; see the notes after them.", "values": {"electronic_permittivity": 5.03, "static_permittivity": null, "refractive_index": 2.243, "birefringence": 0, "lowest_optical_vibration_at_Γ_in_cm⁻¹": -112, "highest_vibration_at_Γ_without_the_longitudinal_shift_in_cm⁻¹": 537, "highest_vibration_at_Γ_with_the_longitudinal_shift_in_cm⁻¹": 786}, "structure": {"cell": {"a": 3.894}, "sites": [["Sr", "1a", 0, 0, 0], ["Ti", "1b", 0.5, 0.5, 0.5], ["O", "3c", 0, 0.5, 0.5]], "relaxed_in": "PBE0", "starting_structure": "a measured one from the Crystallography Open Database"}, "notes_on_the_results": {"notes": ["Electronic permittivity ε∞, with the ions held: 5.03. Well below the gap and above the vibrations, the mean gives a refractive index of 2.243.", "Born charges in e, as means over directions: Sr +2.52, Ti +6.89, O −3.14 (principal values −5.52, −1.95 and −1.95).", "The static permittivity is too unsure to count as a result. A vibration at Γ is imaginary, at 112i cm⁻¹, so in PBE0 the crystal would distort, unless zero-point motion or heat holds it. The ions' response holds only at a minimum. Moving the atoms along the vibration at 112i cm⁻¹ would lower the space group to P4mm, R3m or Amm2, or further, depending on how its components are combined. From the electrons and the real vibrations alone, the static permittivity would be 6.56.", "Optical vibrations at Γ, without the longitudinal shift, in cm⁻¹: 112i* (×3), 159* (×3), 257 (×3), 537* (×3). Those marked * are infrared-active. The lowest one's kinetic energy is 65% O and 31% Ti, and the highest one's 99% O. With the field that a long polar wave brings, the highest frequency in any direction is 786 cm⁻¹, and that vibration's kinetic energy is 78% O and 20% Ti."], "on_the_method": {"caveats": ["The static permittivity is too unsure to count as a result. A vibration at Γ is imaginary, at 112i cm⁻¹, so in PBE0 the crystal would distort, unless zero-point motion or heat holds it."]}}, "run_times": {"this_calculation": ["Our DFT code, PBE0 DFPT Γ-point phonons with their ground state (5 atoms, 256 k-points): 1.8 min on 16 vCPUs (Intel Xeon).", "Our DFT code, PBE0 single point (5 atoms, 5×5×5 k-mesh): 13 s on 16 vCPUs (Intel Xeon).", "Our DFT code, PBE0 DFPT permittivity and Born charges with their ground state, 2 runs (5 atoms): 15 s (5×5×5 k-mesh) and 87 s (7×7×7 k-mesh) on 16 vCPUs (Intel Xeon).", "Together these used 59 vCPU-minutes."]}}